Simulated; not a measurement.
{"formula": "NiAsS", "space_group": "P2_13", "property": "phonon-limited electrical resistivity", "method": {"name": "An attempt at harmonic phonons and their coupling to the electrons by linear response in r²SCAN, without spin–orbit coupling, and then at the Boltzmann equation, whose result our own script scales to the converged plasma energy", "program": "dft", "known_error": "In our tests it gave 0.35 to 1.6 times the measured resistivities of 37 compounds, and typically 0.85 times."}, "notes": ["Spin fluctuations are left out, and if they are strong here they would add to the resistivity."], "caution": "Some of these results are doubtful; see the notes after them.", "values": {"resistivity_300K_microohm_cm": null}, "structure": {"cell": {"a": 5.676}, "sites": [["Ni", "4a", 0.2553, 0.2553, 0.2553], ["As", "4a", 0.6311, 0.6311, 0.6311], ["S", "4a", 0.8649, 0.8649, 0.8649]], "relaxed_in": "r²SCAN", "starting_structure": "a measured one from the Crystallography Open Database"}, "ground_state": {"method": "r²SCAN", "program": "dft", "energy_above_hull_meV_per_atom": 0, "magnetic_order": "ferromagnetic", "kind_of_order_is_decided_in_this_method": false}, "notes_on_the_results": {"notes": ["No value is given. The ground state has moments, which a run in PBEsol didn't keep, and this calculation is of the crystal without them.", "The run's numbers follow all the same. They may be far off.", "The DFT code relaxed the crystal again in r²SCAN, where its volume is 0.1% smaller. Linear response gave its harmonic phonons and their coupling to the electrons, on a mesh that stands for a supercell 11 Å wide. The electrons' smearing of 0.4 eV, with which the phonons were calculated, can hide a weak charge-density wave. For the sums over the Fermi surface, the phonons and their coupling were interpolated onto a much denser mesh.", "By the Boltzmann equation, phonons give a perfect crystal 35.7 μΩ cm at 300 K.", "Carriers, in r²SCAN: a plasma energy of 2.95 eV, 0.65 states per eV per atom at the Fermi level, and a root mean square speed of 0.28 × 10⁶ m/s. The density of states is averaged over much less than 0.1 eV, and a mean over that range differs from it.", "Scattering: λ = 0.32, and λ_tr = 0.32 with each collision counted by how much it turns the current. Half of λ_tr comes from phonons under 26.6 meV. The lifetime, by Drude's formula, is 15.8 fs.", "In μΩ cm, the resistivity is 1207 λ_tr over the square of the plasma energy in eV, times 0.91 for how fully 300 K excites the phonons, and times 0.89 for the rest: the current favours the states that scatter least, and the bands change within kT of the Fermi level. With only the temperature and the phonons' excitation changed, as in Ziman's formula, it rises by 0.396% per K at 300 K, and falls to 3.6 μΩ cm at 77 K, where that formula errs high. Half of the resistivity at 77 K comes from phonons under 18.5 meV.", "The mean free path, weighted by the current, is 7.17 nm. A square wire 8 nm wide along an edge of the cubic cell would have 69.1 μΩ cm, if its walls scatter every electron diffusely. Wires in other directions may differ: in our two tests on cubic metals, they gave up to 7% more in NiAl, and about twice as much in ReO₃.", "By Drude's formula, the resistivity is scaled from the plasma energy on the Fermi surface's mesh to the converged one. The mean free path isn't scaled, and its change with the mesh isn't given. With an eighth of the points on the mesh for the Fermi surface, the resistivity comes out 7% lower, and the wire's differs by 3%. That is usually mostly the coarser mesh's own error, and no error bar. The full mesh's density of states is within 3% of the converged one. The phonons' own mesh wasn't refined.", "The remaining notes are on the crystal's structure and ground state.", "The magnetic order is undecided, since the lowest states are too close to rank with confidence. DFT often gives a metal weak moments that the real one lacks, so this one's may not be real."]}, "run_times": {"this_property": ["r²SCAN single point, 2 runs (12 atoms): 9 s (54 k-points) and 20 s (432 k-points) on 4 vCPUs (AMD EPYC).", "r²SCAN relaxation (12 atoms, 250 k-points, 4 steps): 9 s on 16 vCPUs (AMD EPYC).", "r²SCAN DFPT electron–phonon coupling with its ground state, Boltzmann resistivity and Eliashberg equations (12 atoms, 6×6×6 k-mesh, 2×2×2 q-mesh, 16×16×16 fine k- and q-mesh): 54 min on 60 vCPUs (Intel Xeon).", "Together these used 54 vCPU-hours."]}}